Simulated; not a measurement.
{"material": "amorphous Al₉₀Nb₁₀ oxide", "family": "optical oxide films and glasses", "design": {"base": "Al", "second": "Nb", "second_percent": 10, "third": null, "third_percent": 0, "fourth": null, "fourth_percent": 0}, "nominal_atomic_percent": {"Al": 34.62, "Nb": 3.85, "O": 61.54}, "method": "One cell of this glass, which learned potentials quenched from the melt and DFT then relaxed. One cell's values scatter about the glass's. Springs kept the hot anions from pairing. So fast a quench leaves more disorder than a real glass has, and the composition may really crystallise or unmix. VASP then calculated the cells in r²SCAN+rVV10 at one k-point, without spin. A cell counts as relaxed if no force is over 0.15 eV/Å. A learned potential proposes how the ions follow a strain or a field, and directions in which it slides are pinned. That can leave one cell's modulus a fifth too high. The moduli are Voigt's averages, an upper bound. Neighbours are counted within 1.32 times the cation's usual distance to its three nearest anions, and their means are over the cations. The mean bond length averages each kind of bond's median. The formation energy is from the elements' crystals and molecules, whose runs had their own cutoff and k-meshes, with no correction. The electrons' responses are plain r²SCAN's. The spectrum is of independent electrons on a finer mesh, with the empty bands raised by HSE06's shift. Tauc's line is fitted where α is 30,000 to 200,000 per cm, and no gap is given where it ends well below the cells' lowest transitions. The index is at 633 nm, from ε∞ in a finite field, with that spectrum's dispersion.", "check_against_measurements": {"summary": "Against measurements on dense films and bulk glasses of oxides and oxynitrides, this method's mean error, and its root-mean-square error in a change, were: density 1% low and 5% (45 cases); Young's modulus 18% low and 21% (29 cases); index 1% high and 3% (34 cases); dielectric constant κ 3% low and 37% (76 cases); Tauc gap 13% low and 23% (31 cases, and 1 with no value). Over amorphous materials of all sorts, they were 1% high and 2% for 50 bond lengths, and 1% high and 13% for 53 coordination numbers. No formation energy or thermal conductivity was compared.", "properties": {"density": {"bar": "met", "least_change_taken_as_resolved": "12%"}, "Young's modulus": {"bar": "missed, with an error in a change of 21% (23% among films), against a bar of 11% and 64% for predicting no change", "least_change_taken_as_resolved": "26%"}, "refractive index": {"bar": "missed, with an error in a change of 4.1% among films, against a bar of 3.5% and 19% for predicting no change", "least_change_taken_as_resolved": "7%"}, "dielectric constant κ": {"bar": "missed, with an error in a change of 37% (45% among films), against a bar of 15% and 90% for predicting no change", "least_change_taken_as_resolved": "57%"}, "Tauc gap": {"bar": "missed, with an error in a change of 23%, against a bar of 9% and 39% for predicting no change", "least_change_taken_as_resolved": "26%"}, "mean bond length": {"bar": "missed, with an error in a change of 2.7% among films, against a bar of 2% and 22% for predicting no change", "least_change_taken_as_resolved": "4%"}, "mean coordination number": {"bar": "missed, with an error in a change of 13% (15% among films), against a bar of 10% and 69% for predicting no change", "least_change_taken_as_resolved": "17%"}}}, "atoms_in_the_cell": {"Al": 34, "Nb": 4, "O": 61}, "density_g_per_cm3": 3.482, "youngs_modulus_gpa": 168.231, "mean_coordination": 4.816, "mean_bond_length_angstrom": 1.839, "formation_energy_ev_per_atom": -3.184, "bulk_modulus_gpa": 123.499, "shear_modulus_gpa": 66.079, "failures": [], "structure_from_the_learned_potential": {"cubic_cell_side_angstrom": 10.267, "positions_angstrom": {"Al": [[3.769, 0.383, 2.916], [9.128, 2.473, 2.302], [8.735, 7.348, 8.216], [6.417, 4.174, 5.29], [0.706, 5.224, 7.865], [7.581, 8.55, 0.034], [0.305, 4.224, 4.926], [5.019, 1.735, 9.398], [5.601, 7.568, 7.773], [8.334, 4.383, 7.389], [3.304, 4.11, 5.769], [2.497, 3.458, 8.87], [2.024, 1.839, 6.297], [2.456, 8.182, 7.275], [2.652, 3.696, 1.256], [6.715, 0.556, 1.615], [0.932, 1.68, 3.724], [0.962, 8.122, 9.518], [4.769, 8.394, 5.022], [2.112, 6.899, 4.706], [5.069, 1.324, 5.237], [1.863, 0.712, 9.474], [5.214, 4.534, 8.054], [9.97, 10.068, 1.065], [5.453, 8.193, 1.982], [4.287, 9.203, 9.626], [8.198, 8.603, 2.98], [2.383, 8.262, 1.477], [7.48, 3.536, 10.085], [3.92, 6.239, 10.153], [10.034, 2.636, 9.577], [4.477, 5.74, 3.148], [7.404, 5.913, 2.408], [7.614, 7.074, 5.533]], "Nb": [[7.581, 1.363, 7.233], [5.85, 3.136, 2.383], [0.508, 6.157, 2.286], [9.992, 9.462, 5.842]], "O": [[1.389, 4.555, 2.111], [3.278, 5.409, 4.452], [3.813, 9.169, 2.017], [8.846, 7.873, 6.535], [9.031, 3.16, 0.693], [1.404, 9.478, 0.597], [1.754, 3.22, 5.145], [2.297, 2.381, 0.185], [1.398, 6.92, 8.148], [5.003, 4.507, 6.306], [8.933, 9.514, 4.424], [5.781, 9.162, 0.314], [3.234, 7.873, 10.137], [6.298, 0.942, 8.478], [9.1, 0.257, 7.186], [4.34, 3.144, 8.66], [8.583, 2.767, 8.531], [5.09, 1.296, 2.198], [9.088, 5.476, 2.206], [6.544, 0.659, 5.881], [1.998, 7.479, 3.029], [6.623, 9.453, 2.786], [4.628, 6.491, 1.485], [1.138, 8.222, 5.774], [4.357, 10.102, 4.557], [4.267, 8.689, 7.933], [9.191, 5.703, 8.343], [7.486, 5.434, 6.068], [5.666, 2.755, 4.338], [0.763, 3.995, 9.132], [7.17, 7.395, 1.415], [6.223, 2.276, 0.353], [6.851, 4.41, 8.646], [8.12, 10.146, 0.706], [2.441, 4.553, 7.299], [4.837, 6.175, 8.611], [0.933, 0.77, 5.332], [9.673, 8.508, 2.062], [0.62, 5.877, 4.379], [1.85, 1.872, 8.009], [10.151, 1.035, 2.387], [6.095, 7.833, 6.092], [4.125, 3.979, 2.253], [3.745, 2.138, 6.027], [1.143, 6.953, 0.691], [9.99, 4.344, 6.543], [6.834, 4.477, 1.293], [9.411, 8.287, 9.527], [5.037, 7.416, 3.618], [1.65, 9.409, 8.327], [7.486, 3.062, 6.296], [7.854, 7.085, 3.832], [0.108, 0.967, 9.894], [3.74, 0.556, 9.624], [7.486, 1.959, 2.555], [3.375, 7.641, 5.808], [6.194, 4.986, 3.57], [2.497, 1.497, 3.054], [3.052, 4.774, 10.152], [9.912, 3.057, 3.777], [7.084, 7.813, 8.695]]}}, "structure_relaxed_by_dft": {"cubic_cell_side_angstrom": 10.26, "positions_angstrom": {"Al": [[3.765, 0.377, 2.908], [9.121, 2.477, 2.303], [8.736, 7.338, 8.219], [6.41, 4.17, 5.289], [0.7, 5.221, 7.861], [7.572, 8.541, 0.033], [0.3, 4.227, 4.923], [5.007, 1.738, 9.406], [5.597, 7.568, 7.761], [8.323, 4.376, 7.385], [3.299, 4.098, 5.758], [2.492, 3.455, 8.858], [2.02, 1.833, 6.289], [2.454, 8.185, 7.263], [2.64, 3.698, 1.251], [6.715, 0.551, 1.63], [0.932, 1.696, 3.726], [0.968, 8.121, 9.506], [4.776, 8.39, 5.012], [2.116, 6.892, 4.704], [5.068, 1.321, 5.234], [1.86, 0.714, 9.471], [5.203, 4.534, 8.047], [9.97, 10.064, 1.063], [5.452, 8.183, 1.981], [4.286, 9.197, 9.62], [8.203, 8.595, 2.975], [2.386, 8.255, 1.473], [7.47, 3.546, 10.079], [3.91, 6.236, 10.137], [10.021, 2.633, 9.572], [4.47, 5.739, 3.144], [7.401, 5.907, 2.403], [7.615, 7.071, 5.53]], "Nb": [[7.579, 1.361, 7.241], [5.843, 3.136, 2.384], [0.5, 6.169, 2.286], [9.981, 9.457, 5.835]], "O": [[1.385, 4.557, 2.109], [3.279, 5.399, 4.448], [3.82, 9.157, 2.008], [8.853, 7.859, 6.536], [9.02, 3.154, 0.692], [1.41, 9.476, 0.593], [1.744, 3.211, 5.128], [2.295, 2.377, 0.185], [1.39, 6.917, 8.132], [4.995, 4.498, 6.302], [8.931, 9.512, 4.409], [5.777, 9.151, 0.316], [3.227, 7.87, 10.118], [6.297, 0.952, 8.491], [9.105, 0.253, 7.185], [4.332, 3.142, 8.653], [8.574, 2.77, 8.52], [5.092, 1.287, 2.195], [9.081, 5.458, 2.223], [6.536, 0.654, 5.89], [2.015, 7.463, 3.022], [6.623, 9.44, 2.793], [4.62, 6.487, 1.475], [1.141, 8.221, 5.764], [4.359, 10.09, 4.549], [4.265, 8.692, 7.923], [9.18, 5.691, 8.353], [7.474, 5.433, 6.069], [5.665, 2.754, 4.337], [0.759, 3.986, 9.122], [7.17, 7.388, 1.412], [6.211, 2.296, 0.363], [6.838, 4.41, 8.639], [8.118, 10.132, 0.718], [2.43, 4.546, 7.286], [4.828, 6.178, 8.597], [0.928, 0.766, 5.326], [9.684, 8.49, 2.065], [0.623, 5.88, 4.382], [1.856, 1.867, 8.002], [10.148, 1.04, 2.388], [6.098, 7.838, 6.085], [4.115, 3.97, 2.247], [3.739, 2.138, 6.012], [1.146, 6.951, 0.687], [9.978, 4.339, 6.54], [6.836, 4.485, 1.294], [9.407, 8.287, 9.522], [5.043, 7.405, 3.614], [1.649, 9.407, 8.316], [7.477, 3.055, 6.289], [7.852, 7.082, 3.83], [0.103, 0.965, 9.887], [3.735, 0.552, 9.625], [7.482, 1.958, 2.562], [3.381, 7.639, 5.799], [6.192, 4.975, 3.564], [2.495, 1.49, 3.055], [3.042, 4.772, 10.139], [9.889, 3.06, 3.783], [7.081, 7.8, 8.689]]}}, "run_times": ["melt and quench on the learned potential PET-MAD-S 1.6 (with VASP's single points, to correct its pressure), 6 runs (98 to 99 atoms): 4,561 to 5,351 s each on 4 vCPUs (AMD EPYC).", "r²SCAN+rVV10 relaxation in VASP, 6 runs (98 to 99 atoms): 218 to 415 s each on 16 vCPUs (AMD EPYC, Intel Xeon).", "r²SCAN response to a field in VASP, 4 runs (98 to 99 atoms): 583 to 1,264 s each on 16 vCPUs (AMD EPYC, Intel Xeon).", "r²SCAN+rVV10 force constants in VASP, 4 runs (98 to 99 atoms): 360 to 548 s each on 16 vCPUs (AMD EPYC, Intel Xeon).", "r²SCAN+rVV10 elastic constants in VASP, 6 runs (98 to 99 atoms): 562 to 898 s each on 16 vCPUs (AMD EPYC, Intel Xeon).", "HSE06 levels in VASP, 4 runs (98 to 99 atoms): 127 to 207 s each on 16 vCPUs (AMD EPYC, Intel Xeon).", "r²SCAN optical spectrum in VASP, 4 runs (98 to 99 atoms): 271 to 669 s each on 16 vCPUs (AMD EPYC, Intel Xeon)."]}